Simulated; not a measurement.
{"formula": "TaC", "space_group": "Fm-3m", "property": "the elastic constants, and the bulk, shear and Young's moduli, in HSE06+D3", "method": {"name": "small strains in HSE06, starting from the crystal as relaxed in HSE06+D3", "program": "dft", "run_in": "HSE06+D3", "as_run": ["The DFT code strained the relaxed crystal in HSE06+D3. Its stresses are corrected for a coarse k-mesh by runs of r²SCAN+rVV10. r²SCAN has next to no gap there, so that correction is rough."], "in_general": "The crystal is relaxed in HSE06, with D3 dispersion if its ground state is in HSE06+D3 or has layers, chains or molecules, and strained slightly along each independent direction, in its magnetic order. Each cell's atoms are relaxed on a coarse k-mesh, and r²SCAN's change of stress on a fine one corrects for that, except in magnetic, correlated or nearly gapless insulators. The moduli are Hill's means at 0 K. The DFT code relaxes the crystal and each strained cell's atoms, and gives the stresses. Our own scripts combine them and fit the constants."}, "caution": "Some of these results are doubtful; see the notes after them.", "structure": {"cell": {"a": 4.408}, "sites": [["Ta", "4a", 0, 0, 0], ["C", "4b", 0.5, 0.5, 0.5]], "relaxed_in": "HSE06+D3", "starting_structure": "a measured one from the Crystallography Open Database"}, "values": {"bulk_modulus_in_HSE06+D3_in_GPa": 375, "shear_modulus_in_HSE06+D3_in_GPa": 266, "Young's_modulus_in_HSE06+D3_in_GPa": 645}, "notes_on_the_results": {"notes": ["The DFT code strained the relaxed crystal in HSE06+D3. Its stresses are corrected for a coarse k-mesh by runs of r²SCAN+rVV10. r²SCAN has next to no gap there, so that correction is rough.", "Elastic constants in GPa (atoms relaxed under strains of about 2%): C₁₁ = 878, C₁₂ = 124, C₄₄ = 210.", "A polycrystal, by Hill's mean: bulk modulus 375 GPa, shear modulus 266 GPa, Young's modulus 645 GPa, Poisson's ratio 0.21.", "With 2,744 k-points on the coarse mesh in place of 2,000, the bulk and shear moduli are 375 and 262 GPa, and single strains' stiffnesses move by up to 4%.", "Held at the hybrid's lattice and not its own, and with its atoms relaxed, r²SCAN+rVV10 gives a bulk modulus of 393 GPa and a shear modulus of 255 GPa."], "on_the_method": {"caveats": ["With 2,744 k-points on the coarse mesh in place of 2,000, the bulk and shear moduli are 375 and 262 GPa, and single strains' stiffnesses move by up to 4%."]}}, "run_times": {"this_calculation": ["r²SCAN+rVV10 relaxation in a fixed cell for the elastic constants (2 atoms, 26×26×26 k-mesh, 1 step): 7 s on 4 vCPUs (AMD EPYC).", "r²SCAN+rVV10 relaxation in a fixed cell for the elastic constants, 2 runs (2 atoms, 26×26×26 k-mesh, 1 step): 5 to 9 s each on 16 vCPUs (AMD EPYC).", "HSE06+D3 relaxation in a fixed cell for the elastic constants, 2 runs (2 atoms, 2,000 k-points, 1 step): 52 to 66 s each on 16 vCPUs (AMD EPYC).", "r²SCAN+rVV10 single point for the elastic constants, 6 runs (2 atoms): from 3 s (14×14×14 k-mesh) to 35 s (26×26×26 k-mesh) on 4 vCPUs, summing to 61 s.", "HSE06+D3 single point for the elastic constants, 2 runs (2 atoms, 14×14×14 k-mesh): 71 to 73 s each on 16 vCPUs (AMD EPYC).", "Together these used 78 vCPU-minutes."]}}